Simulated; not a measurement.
{"formula": "Lu2O3", "space_group": "Ia-3", "property": "core-level binding energy in X-ray photoemission", "of": {"line": "O 1s"}, "method": {"name": "HSE06 without the valence electrons' spin–orbit coupling, with a core electron taken out of one atom in a supercell of 40 atoms, and the valence electrons relaxed (ΔSCF)", "program": "dft", "known_error": "In our tests without moments, this calculation in HSE06 missed 25 measured lines of B to Ti by 0.45 eV on average, mostly on the low side."}, "notes": ["The hole leaves the supercell charged. The DFT code adds 0.65 eV for its periodic images, with the electrons' permittivity of 3.9 that it gives in r²SCAN.", "Counted from the valence band's top, an energy tells as much of that top as of the atom's charge, and a spectrum that is counted from the Fermi level would lie higher.", "The energies are the calculation's own, with no measured line to set their scale. In the supercell, the DFT code's search for a lower state of the electrons was off. Satellites, vibrations and surfaces are left out.", "The remaining notes are on the crystal's structure and ground state.", "The gap in r²SCAN is typically 20 to 30% too narrow, by our tests."], "caution": "The crystal's structure or ground state is in some doubt; see the notes after the results.", "structure": {"cell": {"a": 10.359}, "sites": [["Lu", "8a", 0, 0, 0], ["Lu", "24d", 0.2831, 0, 0.25], ["O", "48e", 0.0975, 0.1417, 0.6299]], "relaxed_in": "r²SCAN", "starting_structure": "a calculated one from the Materials Project"}, "values": {"binding_energy_from_the_valence_band_top_eV": 526.33, "counted_from": "the valence band's top"}, "ground_state": {"method": "r²SCAN", "program": "dft", "energy_above_hull_meV_per_atom": 0, "magnetic_order": "none"}, "notes_on_the_results": {"notes": ["The same calculation in plain r²SCAN gives 528.06 eV. Part of that difference is the core's own, and alike in all of the element's crystals.", "The remaining notes are on the crystal's structure and ground state.", "Learned potentials relaxed some other structures of this formula and put them higher, and DFT didn't calculate them, so one may still be lower."]}, "run_times": {"this_property": ["HSE06 single point (40 atoms, 2×2×2 k-mesh): 29 s on 16 vCPUs (AMD EPYC).", "r²SCAN DFPT permittivity and Born charges with their ground state (40 atoms, 3×3×3 k-mesh, 3×3×3 k-mesh for the density and further k-points of its own for the field's response): 56 s on 16 vCPUs (AMD EPYC).", "pydefect, image-charge correction: 2 s on 4 vCPUs (AMD EPYC).", "HSE06 ΔSCF core-level binding energy from a ground state and a spin-polarised core-hole run (40 atoms, 2×2×2 k-mesh): 26 min on 16 vCPUs (AMD EPYC).", "r²SCAN single point (40 atoms, 2×2×2 k-mesh): 14 s on 4 vCPUs (AMD EPYC).", "r²SCAN ΔSCF core-level binding energy from a ground state and a spin-polarised core-hole run (40 atoms, 2×2×2 k-mesh): 65 s on 16 vCPUs (AMD EPYC).", "Together these used 7.8 vCPU-hours."]}}